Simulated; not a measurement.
{"formula": "Rb4CaF6", "space_group": "R-3c", "property": "spin–orbit splittings at the band edges", "method": {"name": "r²SCAN with spin–orbit coupling", "program": "dft", "known_error": "In our tests on 11 semiconductors with no atom heavier than tellurium, r²SCAN's split-off energies were typically 5% under the measured ones (in Carrier and Wei, arXiv:cond-mat/0403409), while its gaps are usually too narrow, and its spin splittings have had only one test against measurement (Sakano et al., arXiv:1205.3005)."}, "notes": ["The bands, and so the gap, were made self-consistent with spin–orbit coupling, with no atom moved.", "The crystal has an inversion, which with time reversal keeps every level twofold, so no band's spins are split.", "The remaining notes are on the crystal's structure and ground state.", "The gap of a halide in r²SCAN is typically 25 to 35% too narrow, by our tests."], "values": {"r²SCAN_gap_without_the_coupling_eV": 6.72, "r²SCAN_gap_with_the_coupling_eV": 6.7, "valence_top_at": "Γ", "conduction_bottom_at": "Γ", "valence_spin_splitting_meV": 0, "valence_spin_splitting_coefficient_α_eV_Å": 0, "conduction_spin_splitting_meV": 0, "conduction_spin_splitting_coefficient_α_eV_Å": 0}, "structure": {"cell": {"a": 10.722, "c": 13.441}, "sites": [["Rb", "6a", 0, 0, 0.25], ["Rb", "18e", 0.3607, 0, 0.25], ["Ca", "6b", 0, 0, 0], ["F", "36f", 0.0234, 0.181, 0.4022]], "relaxed_in": "r²SCAN", "starting_structure": "a calculated one from the Alexandria database"}, "ground_state": {"method": "r²SCAN", "program": "dft", "energy_above_hull_meV_per_atom": 18, "magnetic_order": "none"}, "notes_on_the_results": {"notes": ["Without the coupling, neither edge is a threefold level that lies clear of the other bands, so no split-off energy is given."]}, "run_times": {"this_property": ["r²SCAN+SOC single point with band energies (22 atoms, 3×3×3 k-mesh, with a search for the band edges over many further k-points): 16 s on 16 vCPUs (Intel Xeon)."]}}